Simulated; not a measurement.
{"formula": "AlVCl6", "space_group": "C2/c", "property": "refractive index and optical absorption", "method": {"name": "r²SCAN+U+rVV10 by independent particles, moved to HSE06's gap, without excitons, local fields, phonons or spin–orbit coupling", "program": "dft", "known_error": "We have no test on magnets, and in our tests on 54 other crystals with direct gaps over 1.2 eV, it missed the refractive index measured below the gap by 3% on average."}, "notes": ["In a magnet one shift for all transitions is crude, and those within an ion's own shell, which colour many such crystals, are missing. Local fields would lower the index and the absorption most for light polarised perpendicular to its layers. In our tests on four layered semiconductors, that index less the one within the layers was 0.2 to 0.6 too high, so a large birefringence may be half the real one, and a small one many times too small or of the wrong sign.", "The onsets share the error of HSE06's gap. In our tests on 44 magnetic insulators of 3d metals, HSE06 missed the measured gap, mostly an edge of absorption, by 0.7 eV on average, and was usually too wide.", "The remaining notes are on the crystal's structure and ground state.", "In our tests on five chlorides and bromides, the gap in r²SCAN with a U was up to 1.5 eV too narrow.", "r²SCAN+U+rVV10 can choose the wrong magnetic order, or give one to a crystal that really has none.", "With a U, an order of the d orbitals can distort a crystal far more than it really does."], "caution": "Some of these results are doubtful; see the notes after them.", "values": {"refractive_index_at_long_wavelengths": 1.86, "electronic_permittivity": 3.45, "refractive_index_at_589_nm": 1.9, "refractive_index_at_589_nm_by_polarisation": {"at 14° from c": 1.85, "at 17° from a": 1.92, "nearly perpendicular to the ac plane": 1.93}, "birefringence_at_long_wavelengths": 0.061, "birefringence_at_589_nm": 0.072, "abbe_number": 25, "onset_of_direct_absorption_at_1_per_μm_eV": 3.0, "onset_above_band_gap_eV": 0.12, "onset_of_direct_absorption_at_10_per_μm_eV": 4.05, "direct_absorption_at_589_nm_per_μm": 0, "efficiency_of_an_ideal_solar_cell_0.5_μm_thick_by_direct_absorption_percent": 2.1}, "structure": {"cell": {"a": 6.025, "b": 10.375, "c": 11.569, "beta": 90.48}, "sites": [["Al", "4e", 0, 0.1664, 0.25], ["V", "4e", 0, 0.502, 0.25], ["Cl", "8f", 0.1396, 0.3292, 0.3669], ["Cl", "8f", 0.172, 0.0131, 0.3654], ["Cl", "8f", 0.1853, 0.344, 0.8661]], "relaxed_in": "r²SCAN+U+rVV10 (U = 1 eV on V)", "starting_structure": "a guess, made by putting other elements into another crystal's structure, and relaxing or resizing it with learned potentials"}, "ground_state": {"method": "r²SCAN+U+rVV10", "program": "dft", "energy_above_hull_meV_per_atom": 1, "magnetic_order": "antiferromagnetic"}, "notes_on_the_results": {"notes": ["Every transition is moved up by 1.40 eV, which makes the least direct gap 2.89 eV, as in HSE06. That is also its band gap, to within 0.02 eV.", "The transition across r²SCAN+U+rVV10's least direct gap is forbidden or nearly so: its Kane energy 2|p|²/m is under 0.01 eV. No transition at that point up to 3.0 eV higher has a mean Kane energy of 1 eV.", "Some polarisation reaches 1 per μm at 2.93 eV, but from 3.29 to 3.88 eV none does, and only at 3.99 eV do they all. The first polarisation lies at 41° from b and the last at 16° from b, 44° apart. In between, the strongest absorption falls back to 0.00 per μm, at 3.48 eV.", "Up to 10 eV, the mean ε₂, smoothed by 0.1 eV, has 6 peaks, of which the lowest in energy and the most prominent are 0.99 at 4.1 eV, 3.1 at 6.7 eV, 3.0 at 7.3 eV and 2.1 at 8.3 eV.", "Sunlight (AM1.5G) offers 2.5 mA/cm² above the band gap of 2.88 eV, of which a film 500 nm thick on a mirror, with no reflection at its front, absorbs 0.9. With only the radiative loss of a perfect absorber with that gap, a film's efficiency would be 2.1%.", "A weaker band lies below the main absorption, and the onset at 1 per μm may be either's.", "The remaining notes are on the crystal's structure and ground state.", "The crystal's relaxation began in space group P-31c with 16 atoms in the primitive cell, and didn't keep that symmetry."]}, "run_times": {"this_property": ["HSE06 single point with band energies (32 atoms, 12 k-points, bands at 4 k-points, spin-polarised): 1.9 min on 32 vCPUs (Intel Xeon).", "r²SCAN+U+rVV10 single point with independent-particle optics (32 atoms, 64 k-points, 32-point k-mesh for the optics, 270 bands, k·p interpolation between the k-points, spin-polarised): 5.8 min on 16 vCPUs (Intel Xeon).", "r²SCAN+U+rVV10 single point with independent-particle optics (32 atoms, 64 k-points, 1 k-point for the optics, 66 empty bands, spin-polarised): 98 s on 16 vCPUs (AMD EPYC).", "Together these used 3.0 vCPU-hours."]}}